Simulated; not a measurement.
{"formula": "AgGaSiS4", "space_group": "I-4", "property": "point defect", "of": {"defect": "F on S's site"}, "method": {"name": "r²SCAN supercell at one k-point, searched from several starting structures in PBEsol, corrected for its size, and set against HSE06's band edges", "program": "VASP 6.6.1, with our DFT code for the band edges and the permittivity, and pydefect 0.10.1 for the correction"}, "notes": ["Charges from +1 to −1 were calculated, in a supercell of 56 atoms whose images lie 11.5 Å apart. There, at one mean-value k-point, away from Γ, VASP relaxed eleven defect structures with PBEsol, and then, with r²SCAN, the best at each charge that the defect held. A relaxation stops, often at its first step in the second functional, once it is predicted to gain under 4 meV more in the first or 8 meV in the second, and that gain is counted. One that runs out of steps may have up to 50 meV left. The size correction (after Kumagai and Oba) uses a static permittivity of 8.1 to 8.2 by axis.", "The remaining notes are on the crystal's structure and ground state.", "r²SCAN puts Cu's and Ag's filled d levels too high, so such a compound's gap is typically 0.6 to 1.1 eV too narrow, and can close."], "caution": "Some of these results are doubtful; see the notes after them.", "values": {"host_band_gap_eV": 3.56, "stable_charges": [1, 0, -1], "transition_levels": [{"charges": "+1/0", "above_valence_band_eV": 2.1, "below_conduction_band_eV": 1.46}, {"charges": "0/-1", "above_valence_band_eV": 2.32, "below_conduction_band_eV": 1.24}], "formation_energy_with_fermi_level_at_valence_band_top_eV": {"+1": -0.29, "0": 1.81, "-1": 4.13}, "formation_energy_with_fermi_level_in_mid_gap_eV": 1.49, "growth_for_these_energies": {"favours_the_defect": "most", "chemical_potentials_from_elements_at_0_K_eV": {"F": -4.15, "S": -0.98}, "in_equilibrium_with": ["elemental Ag", "solid SiS₂ from the Materials Project", "solid AgGaS₂ from the Materials Project", "solid SiF₄ from the Materials Project", "solid GaS from the Materials Project"]}, "unpaired_electrons": {"+1": 0, "0": 1, "-1": 0}, "capture_of_a_carrier": {"charge_before": 0, "captures": "hole", "zero_phonon_line_eV": 2.1, "relaxation_energy_eV": 0.95, "mean_phonon_energy_meV": 28, "huang_rhys_factor": 33.5, "classical_barrier_to_nonradiative_capture_eV": 0.35, "emission_peak_if_radiative_eV": 1.15, "emission_width_at_300_K_eV": 0.55}}, "structure": {"cell": {"a": 5.735, "c": 9.425}, "sites": [["Ag", "2a", 0, 0, 0], ["Ga", "2b", 0, 0, 0.5], ["Si", "2c", 0, 0.5, 0.25], ["S", "8g", 0.2093, 0.253, 0.3617]], "relaxed_in": "r²SCAN", "starting_structure": "a calculated one from the Alexandria database"}, "ground_state": {"method": "r²SCAN", "program": "our DFT code", "energy_above_hull_meV_per_atom": 0, "magnetic_order": "none"}, "notes_on_the_results": {"notes": ["Aligned by the mean electrostatic potential, HSE06's valence-band top lies 0.53 eV below r²SCAN's, and its conduction-band bottom 0.21 eV above r²SCAN's, whose gap is 2.82 eV with the supercell's settings. Unless it is said below, a deep level stays put while those edges move, so its depth changes by that edge's shift.", "At a charge of +1, it has 1 Si at 1.65 Å, where S had 1 Si at 2.13 Å, 1 Ga at 2.29 Å and 1 Ag at 2.55 Å (of which 1 Ag is now 3.49 Å away and 1 Ga is now 2.69 Å away), and lies 0.8 Å off the site. At a charge of 0, with one unpaired electron and 53% of the atoms' spin on one Ga, it has 1 Si at 1.61 Å, where S had 1 Si at 2.13 Å, 1 Ga at 2.29 Å and 1 Ag at 2.55 Å (of which 1 Ag is now 2.90 Å away and 1 Ga is now 2.78 Å away), and lies 0.8 Å off the site. At a charge of −1, it has 1 Si at 1.61 Å, where S had 1 Si at 2.13 Å, 1 Ga at 2.29 Å and 1 Ag at 2.55 Å (of which 1 Ag is now 2.78 Å away and 1 Ga is now 2.68 Å away), and lies 1.1 Å off the site, and one Ga atom has moved 0.8 Å towards the defect's site.", "At a charge of 0 the defect can capture a hole from the valence-band top, which frees 2.10 eV. The atoms then move, by 8.1 amu^½ Å in mass-weighted distance, and give 0.95 eV to phonons, so the emission peaks at 1.15 eV. Of that relaxation, 0.10 eV is the correction for the cell's size, mostly for the ions' polarisation beyond it. The motion and its forces are only those within the cell. By the forces that set off that motion, the phonons' mean energy is 28 meV, and so the Huang–Rhys factor is 34. That makes the band 0.38 eV wide at half its height in the cold, and 0.55 eV at 300 K. The two states' parabolas cross 0.35 eV up, which is the classical barrier to capture without light. Any error in HSE06's gap passes into these energies. Stiff modes rule the phonons' mean energy, so the Huang–Rhys factor is a lower bound. In our tests in GaN, this method's emission peaks were 0.15 to 0.9 eV too low.", "F₂ is taken as no richer than at 1000 K and 1 bar, and all else is at 0 K. With the Fermi level less than 0.29 eV above the valence-band top its energy is below zero, so it would form until it had pushed the Fermi level back.", "The charge 0 is stable by only 0.11 eV, which is within this method's error, so it may not be stable at all. Only the nearest neighbours are listed, so longer bonds may be left out. HSE06 often makes so wide a gap too narrow, by a few tenths of an eV or, in the widest, by over 2 eV, so levels may lie further from one edge or both than is given, and one just inside the true gap may be missed. The edges' error also passes into the formation energies of charged states, and of those with a shallow or localised carrier."], "on_the_method": {"known_error": "Twenty donors' levels were 0.15 eV from measured ones on average, but the seven deeper than 0.1 eV were 0.4 off and the worst 1.4; formation energies were 0.5 eV off for Schottky and Frenkel pairs, nearly all in halides, and a like calculation of neutral oxygen vacancies was 0.8 eV off."}}, "run_times": {"this_property": ["Our DFT code, r²SCAN single point (7 atoms, 4×4×4 k-mesh): 6 s on 4 vCPUs (AMD EPYC).", "Our DFT code, HSE06 single point with band energies (7 atoms, 4×4×4 k-mesh, bands at 3 k-points): 27 s on 16 vCPUs (AMD EPYC).", "Our DFT code, r²SCAN single point with band energies (7 atoms, 5×5×5 k-mesh, bands at 4 k-points): 7 s on 4 vCPUs (AMD EPYC).", "Our DFT code, r²SCAN DFPT Γ-point phonons, permittivity and Born charges with their ground state (7 atoms, 4×4×4 k-mesh, further k-points of its own for the field's response): 15 s on 16 vCPUs (AMD EPYC).", "pydefect, finite-size charge corrections, 12 runs: 2 to 3 s each on 4 vCPUs (Intel Xeon), summing to 26 s.", "Its runs, timed or not, include those on the perfect crystal, and any on an element, but not those behind its hull of competing phases."]}}